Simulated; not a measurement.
{"formula": "TaV2", "space_group": "Fd-3m", "property": "relaxed structure and ground state", "method": {"name": "LDA", "program": "dft", "in_general": "The crystal is relaxed with density functional theory in a plane-wave PAW code, using LDA, the local density approximation, with spin. DFT starts from a learned potential's guess (PET-MAD or PET-OMat) where that lies near the starting structure, and from the starting structure too where the guess goes far. A few collinear magnetic orders are tried wherever a moment survives, and the relaxation keeps the starting symmetry unless such an order lowers it. All this is at 0 K, for perfectly ordered crystals, without zero-point energy, spin–orbit coupling, a Hubbard U or long-range dispersion forces.", "caveats": ["Its PAW files were made for PBE, and in tests two programs' LDA formation energies typically differed by 0.01 eV per atom, and by 0.02 in oxides."]}, "values": {"volume_Å3_per_atom": 14.21, "density_g_per_cm3": 11.02, "formation_energy_eV_per_atom": -0.1, "band_gap_eV": 0.0, "magnetic_order": "none"}, "structure": {"origin_choice": 2, "cell": {"a": 6.986}, "sites": [["Ta", "8a", 0.125, 0.125, 0.125], ["V", "16d", 0.5, 0.5, 0.5]], "relaxed_in": "LDA", "starting_structure": "a measured one from the Crystallography Open Database", "before_relaxation": {"space_group": "Fd-3m", "origin_choice": 2, "cell": {"a": 7.16}, "sites": [["Ta", "8a", 0.125, 0.125, 0.125], ["V", "16d", 0.5, 0.5, 0.5]]}}, "measured": ["Measured at an unlisted temperature: a = 7.160 Å (Vestnik Moskovskogo Universiteta, Khimiya 11, 696, 1970; COD 1527465). The relaxed volume is 7.1% smaller."], "notes_on_the_results": {"notes": ["Relaxed TaV₂: space group Fd-3m, 6 atoms in the primitive cell, 14.21 Å³ per atom, 11.02 g/cm³", "Neighbours: Ta has 12 V at 2.90 Å and 4 Ta at 3.03 Å. V has 6 V at 2.47 Å and 6 Ta at 2.90 Å [icosahedron].", "Formation energy: −0.100 eV per atom, from bcc Ta (space group Im-3m) and bcc V (space group Im-3m).", "Magnetism: no moments. No lower state came from starting with parallel or opposed spins.", "Band gap (LDA): none, so it is a metal. The density of states at the Fermi level, averaged over about 0.1 eV, is 1.66 per eV per atom."]}, "run_times": {"this_calculation": ["LDA single point, 12 runs: from 3 s (6 atoms, 5×5×5 k-mesh, spin-polarised) to 29 s (12 atoms, 256 k-points, spin-polarised, light settings) on 4 vCPUs, summing to 1.9 min.", "LDA relaxation (6 atoms, 432 k-points, 5 steps): 4 s on 4 vCPUs (Intel Xeon).", "LDA single point with band energies (6 atoms, 8×8×8 k-mesh, bands at 96 k-points): 6 s on 4 vCPUs (Intel Xeon).", "Together these used 8.3 vCPU-minutes."]}}